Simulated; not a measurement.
{"formula": "Ba3CoO5", "space_group": "I4/mcm", "property": "electronic permittivity and Born charges", "method": {"name": "HSE06 perturbation theory, with the ions held, on the structure from r²SCAN+U (U = 2.3 eV on Co), in its magnetic order", "program": "dft", "known_error": "In our tests of HSE06 on 15 magnetic insulators, beside four in which it gave no value or didn't finish, the electronic permittivity was typically 6% from the measured one, and no crystal's mean error was much over 10%, except in two compounds of Eu, whose values were 20 and 51% too high."}, "notes": ["The indices and the reflectance, at normal incidence, hold well below the gap and above the vibrations, and the polarisability is by Clausius and Mossotti's relation. A single permittivity is a mean over directions, and the single index and the reflectance follow from the mean electronic permittivity. The principal indices are listed lowest first, and the birefringence is their spread.", "Tensors have x along a and y in the plane of a and b, and a Born tensor is that of the atom at its site's listed position, with a row for each direction of the field. An element's sites are numbered in the structure's order.", "The structure's stability wasn't tested in HSE06.", "The remaining notes are on the crystal's structure and ground state.", "In our tests on oxides, the gap in r²SCAN with a U missed measured ones by 0.5 eV on average, and was about as often too wide as too narrow.", "r²SCAN+U can choose the wrong magnetic order, or give one to a crystal that really has none."], "caution": "Some of these results are doubtful; see the notes after them.", "values": {"electronic_permittivity": 4.24, "refractive_index": 2.06, "principal_refractive_indices": [2.033, 2.033, 2.11], "birefringence": 0.077, "reflectance_below_the_gap": 0.12, "electronic_polarisability_Å3_per_formula_unit": 19.2, "electronic_permittivity_tensor": [[4.13, 0, 0], [0, 4.13, 0], [0, 0, 4.45]], "born_charges_e": [{"site": "Ba1", "mean": 2.65, "tensor": [[2.77, 0, 0], [0, 2.77, 0], [0, 0, 2.42]]}, {"site": "Ba2", "mean": 2.91, "tensor": [[2.83, 0.22, 0], [0.22, 2.83, 0], [0, 0, 3.07]]}, {"site": "Co", "mean": 2.53, "tensor": [[2.31, 0, 0], [0, 2.31, 0], [0, 0, 2.97]]}, {"site": "O1", "mean": -2.73, "tensor": [[-2.79, 0.43, 0], [-0.43, -2.79, 0], [0, 0, -2.63]]}, {"site": "O2", "mean": -2.07, "tensor": [[-1.99, -0.47, -0.61], [-0.47, -1.99, -0.61], [-0.72, -0.72, -2.22]]}]}, "structure": {"cell": {"a": 7.282, "c": 11.655}, "sites": [["Ba", "4a", 0, 0, 0.25], ["Ba", "8h", 0.1763, 0.6763, 0], ["Co", "4b", 0, 0.5, 0.25], ["O", "4c", 0, 0, 0], ["O", "16l", 0.1382, 0.6382, 0.3434]], "relaxed_in": "r²SCAN+U (U = 2.3 eV on Co)", "starting_structure": "a calculated one from the Materials Project"}, "ground_state": {"method": "r²SCAN+U", "program": "dft", "energy_above_hull_meV_per_atom": 0, "magnetic_order": "antiferromagnetic"}, "notes_on_the_results": {"notes": ["Where the gap without exact exchange is narrow or closed, as it is here, HSE06's electronic permittivity can be far off."]}, "run_times": {"this_property": ["HSE06 single point (36 atoms, 18 k-points, spin-polarised): 60 s on 16 vCPUs (AMD EPYC).", "HSE06 DFPT permittivity and Born charges with their ground state (36 atoms, 18 k-points, further k-points of its own for the field's response, spin-polarised): 10 min on 32 vCPUs (AMD EPYC).", "Together these used 5.6 vCPU-hours."]}}